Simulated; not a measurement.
{"film": "amorphous In–Zn oxide (In:Zn = 1:1)", "defect": "one Cl in place of an O", "series": "Cl atoms in place of O in amorphous In–Zn oxide (In:Zn = 1:1), from site to site", "method": "Plane-wave PAW DFT in our DFT code, at the one k-point (¼, ¼, ¼) and at the film's own fixed lattice. r²SCAN found the structures, with the middle of a smooth cutoff at 330 eV in the searches and then at 540 eV. HSE06, DD-PBE0 and HISS are single points at those structures, at 510 eV. DD-PBE0 has 1/ε∞ = 0.248 of exact exchange, by the film's calculated ε∞, and HISS is a double range-separated hybrid. An even number of electrons was relaxed without spin, and then tested for a lower magnetic state in r²SCAN, but not in the hybrids. \"HSE06, relaxed\" is no single point, but has each structure converged again in HSE06. At each charge DFT relaxed starting structures about the site. Where a first round of those gave a form of the wanted sort, with an even number of electrons, a learned potential proposed more. The lowest form of that sort was taken, which needn't be the lowest in the cell. Where hops were searched, it then settled, step by step, into any lower minimum that it reaches with its charge kept, either over less than 0.2 eV or, if that minimum is no hop away, by a way no higher than its lowest hop. The film wasn't annealed about it. At +1 it's the ion Cl⁻ at the chosen O's site, or within 2.5 Å of it. At −1, r²SCAN searched for a form that traps two further electrons on metals, of which one lies within 4.2 Å of that site or of the ion. Where there is none, or the level (+1/−1) lies over the conduction edge, it's a shallow donor as far as this search shows, and any such trap is at most metastable. Its starts had the ion at or beside its site, so that form and level are for an ion that has had no time to diffuse away. Parting into a neutral vacancy and a distant ion is often lower, and is estimated apart, where both were calculated. That adds the vacancy's formation energy to that of the added ion that is its cell's lowest in r²SCAN, with no interaction or barrier. Charge 0 wasn't searched, since all three traps of one electron that we tested gave it to the band in a larger cell. A formation energy has the Fermi level at the same method's conduction edge, counts Cl from ½Cl₂ and O from ½O₂ at rest, and has Kumagai and Oba's correction for a charge's images. A level (q/q′) is the Fermi level at which those charges' lowest forms tie. Unless they say otherwise, levels are counted from the same method's conduction edge in the perfect cell, with its atoms at rest, so a positive one is in the band. The valence edge is that cell's highest filled level, and a level under it means that the holes would rather be in the band. Two charges' forms may lie at different places, and what is calculated from both then includes the energy of that move. The edges are from a 2×2×2 mesh through Γ. Electrons that spread over more than a quarter of the atoms are the band's, and give no value. Atoms' charges and spins, lengths and harmonic wavenumbers are r²SCAN's, the last with all but the defect's own atoms held. A free energy adds the ideal gases, those atoms' modes and an O₂'s spin states, less the chosen O's three modes for each O of the film that those atoms include or replace, and no other change in the film's vibrations or edges. To see whether the glass itself had relaxed, each of r²SCAN's forms was undone and relaxed, which can miss a gain. A form one hop away wasn't, and may include one. It's the end of a hop that was recorded, and others may end lower. In, Ga and Zn count as bonded to O, F or N within 2.65, 2.35 and 2.5 Å, and to Cl within 0.35 more. Two anions are bonded within 2.1 Å, or 2.3 with Cl. A metal's count of O leaves out an added O₂. Its bond to O is broken or made if it passes that length by 0.15 Å on both sides. Coordinates are in Å from the middle of the defect's anions, or from the O that has most of a lone hole, as are a form's distances to the chosen site and to other forms. The film's change leaves out any atom that is added or taken out, with its bonds.", "film's_making": "The film is modelled by 7 cubic, periodic and stoichiometric cells of 162 atoms, with no surface and no hydrogen of their own. A learned potential cooled each from a melt, at 10 K/ps from 1,900 to 700 K, at no pressure. 5 more of this film's cells were dropped for beginning to crystallise. r²SCAN relaxed the cells to zero pressure, though a cube keeps a shear stress of about 1 GPa, and aged them: it put a vacancy (neutral, and +2) or a proton at each O, or a hydride beside each metal atom, relaxed, undid that and relaxed again, and kept any form that was over 0.04 eV lower with no O–O or metal–metal bond. A wider search can still find lower ones. A sputtered or ALD film isn't made so, and its structure may differ.", "known_errors": "At 30 sites of ten such defects in three compositions, r²SCAN's search was repeated with up to twice the starts and other random shakes. Of their 55 forms, 51 kept their energy within 0.05 eV. The other four differed by 0.3 to 0.5 eV (20 to 35% of r²SCAN's mean gap), two each way, so a search can miss a lower form. The two that fell were among the five traps beside F or Cl, so the level (+1/−1) may well be too high, there by 0.15 eV. In cells four times as large, relaxed again in r²SCAN at the lower cutoff and with no new search, 55 formation energies moved by 0.13 eV, and 39 levels by 0.12 (root mean squares; both about 9% of that gap). Those of charged added O, of two holes and of two trapped electrons moved by up to 0.5. At the same structures, 16 r²SCAN levels differed in VASP by 0.04 eV, and 47 formation energies by 0.08 (root mean squares; 3 and 6% of that gap). At 15 sites this defect's formation energy at +1 was higher there, by 0.13 eV (9%) on average, for a reason that we haven't traced. From each method's conduction edge, 27 two-electron levels of added O, and of N, F or Cl in an O's place, lay on average 0.60 eV higher in r²SCAN than in the RPA with G₀W₀'s edge, and 0.42 higher in HSE06 (20 and 14% of G₀W₀'s gap). DD-PBE0's and HISS's differed from the RPA's by 2 and 4% of it (root mean squares).", "lab_check": "No energy or level of this defect in an amorphous film was compared with a measurement, so those and their trends with composition are unchecked. In crystals, the enthalpies of making ZnCl₂, GaCl₃ and InCl₃ from their metals' oxides and Cl₂, with O₂ given off, were compared with measured ones, at 298 K and with r²SCAN's harmonic modes. HSE06's were 0.06 eV off for each Cl (a root mean square; 25% of these small enthalpies), within our bar of 0.2 eV, r²SCAN's 28%, DD-PBE0's 24% and HISS's 9%. HSE06's changes between metals were off by 12% of the measured changes, within our bar of 50%. None has dispersion, which would lower these open crystals, so errors may cancel there. HSE06's gap of amorphous InGaZnO₄ is 21% under measured ones, and DD-PBE0's and HISS's are 8 to 9% over.", "cell": {"atoms": "In36 Zn36 O90", "side_Å": 12.79, "film's_density_g/cm³": 6.32}, "site": "cell 5, site 97 (In2Zn2), an O that was chosen at random, apart from its cell's others", "that_O_in_the_perfect_film": {"its_metals_(and_how_many_O_each_has)": "Zn at 1.96 Å (4 O), In at 2.09 Å (4 O), In at 2.14 Å (6 O), Zn at 2.22 Å (5 O)", "Bader_charge_e": -1.29, "electron's_potential_energy_over_the_mean_at_O_eV": 0.11, "atoms_within_3.5_Å_of_it_xyz": "O 0.00 0.00 0.00; Zn -1.07 0.03 -1.63; In 1.11 -1.61 0.75; In -0.55 1.57 1.35; Zn 1.27 1.33 -1.24; O 1.33 2.44 0.34; O -1.83 2.24 -0.19; O 2.37 -0.14 -1.74; O -2.24 0.29 1.90; O 2.67 -0.36 1.24; O -2.22 -2.02 -0.06; O -0.19 1.66 -2.58; O 1.11 -2.80 -0.95; O -0.53 -1.47 -2.84; O 0.84 1.24 3.05"}, "cell's_gap_eV": {"r²SCAN": 0.99, "HSE06": 2.07, "DD-PBE0": 2.74, "HISS": 2.95, "HSE06, relaxed": 2.12}, "calculated_static_permittivity_in_the_correction": 14.6, "charges": [{"charge": "+1", "starting_structures": "26", "it_is": "a chloride ion", "its_anions": [{"atom": "Cl", "its_metals_(and_how_many_O_each_has)": "Zn at 2.35 Å (3 O), In at 2.54 Å (5 O), In at 2.71 Å (4 O), Zn at 2.82 Å (4 O)", "Bader_charge_e": -0.65}], "from_the_chosen_site_Å": 0.34, "film's_change": {"furthest_move": "In by 0.90 Å", "move_over_0.5_Å": "1 In and 1 O", "bonds_broken": "1 In–O and 1 Zn–O", "bonds_made": "2 In–O"}, "atoms_within_3.5_Å_xyz": "Cl 0.00 0.00 0.00; Zn -1.02 0.47 -2.06; In -0.62 2.04 1.37; In 1.67 -1.82 1.11; Zn 1.44 1.92 -1.48; O -2.28 -1.75 -0.17; O 1.23 -2.49 -0.93; O -2.25 0.63 1.78; O 2.73 -0.04 1.14; O 1.26 2.75 0.25; O 2.37 0.28 -1.89; O -1.80 2.54 -0.32; O -0.51 -1.21 -2.96; In -2.04 -1.65 2.02; O 0.02 -2.81 1.84; O -0.13 2.06 -2.73; In -0.98 -2.90 -1.59; O 0.83 1.66 2.96", "its_own_atoms'_wavenumbers_cm⁻¹": [275, 235, 187], "formation_energy_eV": {"r²SCAN": 0.61, "HSE06": 0.91, "DD-PBE0": 1.19, "HISS": 1.32, "HSE06, relaxed": 0.95}, "of_which_the_images'_correction_in_r²SCAN_eV": 0.06, "to_add_for_a_free_energy_eV": {"against": "1 bar of Cl₂ and 0.2 bar of O₂", "100 °C": -0.03}}, {"charge": "−1", "starting_structures": "46, of which 36 shared their charge with a band, or had no bond to hold it", "it_is": "a chloride ion, with two electrons trapped near it", "its_anions": [{"atom": "Cl", "its_metals_(and_how_many_O_each_has)": "Zn at 2.34 Å (3 O), In at 2.57 Å (5 O), In at 2.87 Å (3 O)", "Bader_charge_e": -0.67}], "trapped_electrons": {"of_the_highest_filled_level": "In with 3 O has 19% (and gains 0.67 e), Zn with 3 O has 15% (and gains 0.34 e)", "closest_of_those_metals": "In–Zn at 2.58 Å, against 3.18 in the perfect film"}, "from_the_chosen_site_Å": 0.42, "film's_change": {"furthest_move": "O by 3.48 Å", "move_over_0.5_Å": "2 O, 1 In and 2 Zn", "bonds_broken": "3 In–O and 3 Zn–O", "bonds_made": "2 In–O and 2 Zn–O"}, "atoms_within_3.5_Å_xyz": "Cl 0.00 0.00 0.00; Zn -1.11 0.57 -1.97; In -0.66 2.11 1.29; Zn 1.39 1.97 -1.54; In 1.88 -2.04 0.74; O -2.36 -1.65 -0.18; O 2.68 -0.05 1.12; O -2.27 0.77 1.82; O 2.31 0.33 -1.92; O 1.20 2.84 0.18; O -0.47 -1.11 -2.85; In -2.00 -1.50 1.97; O -1.87 2.58 -0.38; O 0.07 -2.65 1.85; O 0.79 1.70 2.90; O -0.20 2.14 -2.73", "its_own_atoms'_wavenumbers_cm⁻¹": [239, 238, 185], "trapped_electrons'_Kohn–Sham_level_from_the_conduction_edge_eV": {"r²SCAN": 0.01, "HSE06": -0.51, "DD-PBE0": -1.14, "HISS": -0.97}, "formation_energy_eV": {"r²SCAN": 3.24, "HSE06": 3.2, "DD-PBE0": 2.91, "HISS": 3.12}, "of_which_the_images'_correction_in_r²SCAN_eV": 0.09, "to_add_for_a_free_energy_eV": {"against": "1 bar of Cl₂ and 0.2 bar of O₂", "100 °C": -0.04}}], "between_the_charges'_forms_in_r²SCAN_Å": {"+1 and −1": 0.1}, "levels_from_the_conduction_edge_eV": {"(+1/−1)": {"r²SCAN": 1.32, "HSE06": 1.15, "DD-PBE0": 0.86, "HISS": 0.9}}, "stablest_of_these_charges_at_the_conduction_edge,_before_any_hop": {"r²SCAN": "+1", "HSE06": "+1", "DD-PBE0": "+1", "HISS": "+1"}, "those_methods_agree_on_it": true, "formation_energy_of_this_site's_bare_vacancy,_before_any_settling_elsewhere,_by_charge_eV": {"+2": {"r²SCAN": 2.25, "HSE06": 2.45, "DD-PBE0": 3.06, "HISS": 3.69, "HSE06, relaxed": 2.55}, "0": {"r²SCAN": 3.46, "HSE06": 3.22, "DD-PBE0": 3.25, "HISS": 3.76, "HSE06, relaxed": 3.22}}, "energy_of_filling_it_from_½Cl₂,_with_electrons_at_the_conduction_edge_eV": {"from charge 0 to +1": {"r²SCAN": -2.85, "HSE06": -2.32, "DD-PBE0": -2.05, "HISS": -2.44, "HSE06, relaxed": -2.26}, "from charge +2 to +1": {"r²SCAN": -1.64, "HSE06": -1.55, "DD-PBE0": -1.86, "HISS": -2.37, "HSE06, relaxed": -1.6}}, "if_it_parts_into_that_vacancy_and_a_distant_ion": {"added_ions_compared_in_this_cell": 1, "formation_energy_of_the_lowest_at_−1_eV": {"r²SCAN": -1.03, "HSE06": -0.85, "DD-PBE0": -1.17, "HISS": -1.36, "HSE06, relaxed": -0.91}, "its_sum_with_the_neutral_vacancy's_eV": {"r²SCAN": 2.43, "HSE06": 2.37, "DD-PBE0": 2.08, "HISS": 2.4, "HSE06, relaxed": 2.31}, "that_sum_over_the_searched_form_at_−1_eV": {"r²SCAN": -0.81, "HSE06": -0.83, "DD-PBE0": -0.83, "HISS": -0.72}, "level_(+1/−1)_with_that_sum,_from_the_conduction_edge_eV": {"r²SCAN": 0.91, "HSE06": 0.73, "DD-PBE0": 0.44, "HISS": 0.54, "HSE06, relaxed": 0.68}}, "notes": ["At charge −1, in r²SCAN, the highest filled level lies over the conduction edge or within 0.3 eV of it, so in a larger cell the band may take its electrons.", "At charge −1, relaxing in HSE06 led to another structure, with a move of 0.6 Å, so that has no value.", "At charge −1, the film doesn't go back once the defect is undone, but in r²SCAN stays 1.08 eV over where it began.", "In r²SCAN, HSE06, DD-PBE0 and HISS it's a shallow donor here, unless the ion can leave its site behind, and this form at −1 is at most metastable."], "note_on_the_runs": "A run of rough relaxations has up to four, with the time of all and the steps of the longest.", "run_times": ["rough r²SCAN relaxations of a search, in our DFT code, 30 runs (162 atoms): 105 to 2,410 s each on 4 vCPUs (AMD EPYC, Intel Xeon).", "relaxations with a learned potential, and not DFT (162 atoms): 7 s on one shared H100.", "r²SCAN relaxation and single point, in our DFT code, 3 runs (162 atoms): 167 to 426 s each on 8 vCPUs (AMD EPYC, Intel Xeon).", "single points in HSE06, DD-PBE0, HISS, with the search for lower states, in our DFT code, 2 runs (162 atoms): 47 to 74 s each on one H100.", "HSE06 relaxation and single point, in our DFT code, 2 runs (162 atoms): 35 to 58 s each on one H100.", "r²SCAN force constants by finite differences, in our DFT code, 3 runs (162 atoms): 202 to 519 s each on 8 vCPUs (AMD EPYC, Intel Xeon).", "the molecule Cl₂ in each method, with its modes, in our DFT code (2 atoms): 231 s on 8 vCPUs (Intel Xeon).", "the molecule O₂ in each method, in our DFT code (2 atoms): 44 s on one H200.", "rough r²SCAN relaxations of a search, in our DFT code (162 atoms): 44 s on 8 vCPUs (AMD EPYC).", "r²SCAN relaxation and single point, in our DFT code (162 atoms): 14 s on one H200.", "single points in HSE06, DD-PBE0, HISS, with the search for lower states, in our DFT code (162 atoms): 38 s on one H200.", "HSE06 relaxation and single point, in our DFT code (162 atoms): 26 s on one H200.", "single points in r²SCAN, HSE06, DD-PBE0, HISS, with the search for lower states, in our DFT code (162 atoms): 119 s on one H200.", "single points in HSE06, with the search for lower states, in our DFT code (162 atoms): 34 s on one H200."]}